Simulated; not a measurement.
{"formula": "Ca2YPt9", "space_group": "R-3m", "property": "plasma frequency and Fermi velocity", "method": {"name": "r²SCAN", "program": "The DFT code and BoltzTraP2 26.3.1", "known_error": "In our tests on 28 metals, its plasma frequencies missed the measured ones by 13% in the median and were mostly too high, most of all in the magnets Fe and FeSn, at 1.7 and 2.6 times the measured."}, "notes": ["BoltzTraP2 interpolated the bands from 1794 irreducible k-points. The sums over the Fermi surface are at 300 K, without spin–orbit coupling. The plasma frequency is Drude's, unscreened. All electrons are taken to have one mean free path λ, which isn't calculated. Correlations that make electrons heavier are left out."], "structure": {"cell": {"a": 5.346, "c": 26.621}, "sites": [["Ca", "6c", 0, 0, 0.1419], ["Y", "3a", 0, 0, 0], ["Pt", "3b", 0, 0, 0.5], ["Pt", "6c", 0, 0, 0.3327], ["Pt", "18h", 0.1654, 0.8346, 0.249]], "relaxed_in": "r²SCAN", "starting_structure": "a calculated one from the Alexandria database"}, "values": {"plasma_frequency_eV": 3.66, "rms_fermi_velocity_1e5_m_per_s": 4.13, "resistivity_times_mean_free_path_1e-16_ohm_m2": 16.1, "lowest_plasma_frequency_eV": 2.86, "highest_plasma_frequency_eV": 4.01, "resistivity_times_mean_free_path_along_best_axis_1e-16_ohm_m2": 13.6, "resistivity_times_mean_free_path_along_worst_axis_1e-16_ohm_m2": 25.5}, "ground_state": {"method": "r²SCAN", "program": "dft", "energy_above_hull_meV_per_atom": 21, "magnetic_order": "none"}, "notes_on_the_results": {"notes": ["The plasma frequency is 4.01 eV in the ab plane and 2.86 along c, with a root mean square of 3.66. On their own k-mesh, these sums have 0.55 states per eV and atom at the Fermi level.", "The resistivity times λ is 13.6 × 10⁻¹⁶ Ω m² in the ab plane and 25.5 along c, with a harmonic mean of 16.1."]}, "run_times": {"this_property": ["r²SCAN single point with band energies (12 atoms, 242 k-points, bands at 48 k-points): 20 s on 4 vCPUs (AMD EPYC).", "r²SCAN single point with band energies, 9 runs (12 atoms, 242 k-points): from 9 s (bands at 98 k-points) to 63 s (bands at 897 k-points) on 16 vCPUs (AMD EPYC), summing to 5.0 min.", "BoltzTraP2, band interpolation and Boltzmann transport, 5 runs (12 atoms, 7 bands): from 4 s (48 irreducible k-points) to 28 s (1,794 irreducible k-points) on 4 vCPUs (AMD EPYC), summing to 45 s.", "Together these used 84 vCPU-minutes."]}}